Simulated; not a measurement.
{"material": "amorphous SiO₂/largely crystalline HfO₂ with an oxide layer of Ac, at 10.9×10¹⁴ cations/cm²", "family": "thinner and thicker dipole layers between amorphous silica and largely crystalline hafnia", "design": {"dopant": "Ac", "codopant": null, "share": 50, "cations": 12}, "added_cations_1e14_per_cm2": {"Ac": 10.88}, "method": "Learned potentials made this structure. NEP89 quenched the two films, and PET-MAD relaxed them, and then, with every mass set to 25 u, melted the middle of the stack at 5000 K, held it at 3200 K for 4.5 ps, cooled it to 1400 K in 9 ps and then to 100 K, and relaxed it. r²SCAN at 500 eV (PAW, Γ point, dipole correction) then relaxed it for up to 12 steps, towards 0.12 eV/Å. Atoms tagged 0 stayed where the potentials put them, and those tagged 2 moved as one body. The undoped stacks' and crystalline oxides' values were calculated beforehand in the DFT code, with the same PAW files. A threshold shift is the vacuum step of a blank, which is the same stack with a layer of HfO₂, less this stack's. The blank's layer has as many cations as this one. What HSE06 adds to the blank is taken from a blank with eight. No cell was tested for whether bonds still join the silica to the hafnia.", "check_against_measurements": "At this dose the method failed its check. With La, Al and Y, mean shifts from the blank were 0.37 V off, where predicting no shift gives 0.29, though the three came out in the measured order. From the stack with no layer, which wasn't the check's zero, they were 0.20 V off. The measured values were interpolated or scaled from other doses, and the other elements and quantities are unchecked at this one. No measured shift was compared for Ac.", "limits": "There is no silicon channel, gate metal or fixed charge, and the layer was put at the interface by hand. The potentials have no explicit long-range electrostatics. PET-MAD's energies favour large dipoles more than r²SCAN's do, so it probably exaggerates differences between layers. The slab's free faces can set its gap. The melt's height is fixed by an assumed volume for each oxide, which the added thickness mostly repeats.", "note": "This is one small glass. Its step scatters from glass to glass by 0.6 to 1.2 V, depending on the layer, so only the mean of many is a prediction. A state's shares are as the DFT code divides it among the atoms, and another division would give other shares.", "zero_of_the_shifts": "The blank only adds HfO₂ to HfO₂, which should shift nothing, yet its vacuum step lies 0.41 ± 0.05 V from that of the stack with no layer, for an unknown cause. So the zero of these shifts is unsure by about that much, and those from the blank were mostly more negative than the measured ones.", "threshold_shift_of_all_cells_V": {"mean": -0.761, "standard_error": 0.081, "cells": 127, "mean_from_the_stack_with_no_layer": -0.349}, "r2SCAN": {"vacuum_step_hafnia_less_silica_eV": -0.814, "slab_gap_eV": 3.571, "highest_filled_state_shares": {"O": 0.94, "Si": 0.0, "Hf": 0.01, "Ac": 0.05}, "lowest_empty_state_shares": {"O": 0.4, "Si": 0.0, "Hf": 0.6, "Ac": 0.0}, "threshold_shift_V": -0.422, "largest_force_left_eV_per_angstrom": 0.268, "dopants": {"Ac": {"effective_coordination_number": 5.93, "oxygen_bond_angstrom": 2.553, "share_of_its_oxygens_on_Si": 0.44, "share_of_its_oxygens_on_Hf": 0.49}}, "Si_O_Si_bridges": 41, "oxygens_on_one_Si": 14, "O_O_bonds": 0}, "structure_from_the_learned_potentials": {"cell_angstrom": [10.5, 10.5, 32.0], "elements": "O Si O O Si Si O O O O O Si O Si O Si O O Si O O O O Si Si O Si O Si O Si O O O Si Si O O Si O O O Si O Si O Si Si Si O O O Si Si O O O Si O O O O O O O Si O O O O O O O O O Hf Hf O O O O O O O O Hf O O O O O O O Hf O O O O O O Hf Hf O O O O Hf O Hf Hf O O O Hf Hf O O O O Hf O O O Hf O Hf O O O Hf Hf Hf O Hf O Hf O Hf Hf Hf Hf O O Hf O O Ac Ac O O Ac Ac O O O Ac Ac O Ac O O O Ac O Ac O Ac Ac O Ac O O O O", "tags": "100000110010011000101101101111001010101110010001001100001110001000001010212211122222122112221212211112211111122111121221112122222222221111221111111111111111111111111111111111", "positions_angstrom": [[8.585, 9.56, 9.825], [5.124, 1.172, 6.381], [5.323, 3.706, 8.719], [8.865, 1.651, 6.084], [7.66, 2.62, 6.603], [10.136, 1.412, 7.054], [0.432, 3.43, 20.912], [4.429, 0.171, 10.524], [8.237, 4.099, 6.351], [4.528, 6.225, 8.725], [8.878, 1.827, 10.249], [8.641, 9.618, 8.211], [7.549, 8.554, 5.36], [5.687, 0.702, 11.443], [6.659, 6.19, 12.143], [0.167, 6.698, 8.745], [8.772, 8.165, 7.509], [3.753, 8.69, 9.186], [3.154, 10.129, 9.606], [9.89, 0.076, 7.933], [7.893, 9.966, 16.29], [5.258, 0.881, 12.963], [0.75, 8.021, 7.949], [0.006, 5.449, 11.296], [1.072, 0.664, 11.504], [2.434, 0.303, 8.245], [5.496, 7.211, 11.633], [5.687, 8.466, 12.622], [3.129, 5.175, 11.532], [3.29, 4.412, 10.12], [5.025, 7.752, 8.77], [9.002, 6.321, 5.541], [6.116, 1.974, 10.496], [10.246, 2.674, 8.083], [8.682, 0.368, 10.859], [6.013, 2.256, 8.916], [10.008, 0.008, 11.741], [3.163, 4.462, 7.322], [10.194, 2.675, 9.731], [3.593, 4.345, 12.802], [7.28, 0.068, 11.637], [3.552, 1.296, 6.001], [1.809, 5.321, 7.02], [8.387, 8.187, 14.393], [9.44, 5.14, 6.569], [1.423, 5.681, 8.573], [2.34, 0.419, 6.635], [9.028, 8.941, 15.701], [8.935, 7.883, 5.901], [7.305, 10.165, 7.487], [0.921, 1.874, 10.399], [3.206, 2.473, 18.071], [4.047, 4.688, 8.714], [1.264, 8.144, 6.4], [5.156, 1.198, 8.019], [0.493, 4.634, 6.299], [5.994, 7.757, 10.111], [3.433, 1.137, 17.137], [9.488, 7.962, 16.967], [9.471, 5.82, 8.047], [0.996, 1.225, 6.23], [10.416, 8.448, 5.496], [9.505, 5.714, 12.509], [2.024, 6.709, 6.153], [6.22, 2.295, 5.891], [6.49, 9.203, 6.438], [7.465, 2.416, 8.207], [5.609, 8.139, 7.294], [10.257, 6.826, 10.319], [2.268, 9.375, 6.113], [10.135, 4.151, 10.393], [5.518, 10.246, 5.704], [4.337, 5.047, 26.59], [6.248, 8.223, 18.192], [6.822, 10.296, 24.823], [8.296, 3.297, 26.21], [9.252, 6.637, 22.507], [4.797, 8.58, 22.806], [8.386, 4.736, 22.036], [1.572, 3.293, 24.824], [4.339, 8.545, 26.587], [6.819, 3.298, 24.827], [9.544, 3.305, 24.622], [4.34, 1.546, 26.587], [2.002, 5.174, 19.346], [5.707, 5.047, 25.117], [4.297, 10.298, 24.63], [7.213, 1.417, 19.066], [7.57, 7.128, 21.725], [1.572, 6.793, 24.826], [1.897, 1.541, 26.637], [9.592, 1.548, 26.576], [7.779, 10.116, 21.243], [0.458, 5.044, 25.109], [3.159, 1.861, 21.93], [7.151, 8.548, 26.638], [1.896, 5.041, 26.639], [0.208, 1.468, 22.967], [2.574, 9.794, 21.296], [5.534, 1.488, 22.977], [6.358, 6.381, 17.455], [0.461, 8.542, 25.107], [4.293, 6.799, 24.632], [5.542, 5.133, 22.981], [4.992, 6.533, 20.737], [0.25, 5.095, 22.997], [6.69, 1.373, 20.984], [2.289, 0.953, 15.998], [2.482, 4.465, 17.475], [0.462, 1.543, 25.106], [7.152, 1.546, 26.637], [5.12, 0.084, 20.765], [1.55, 5.529, 11.735], [9.338, 10.478, 22.45], [4.452, 3.273, 22.497], [1.897, 8.544, 26.638], [1.852, 6.256, 16.701], [6.821, 6.796, 24.828], [1.574, 10.294, 24.821], [1.473, 5.211, 21.205], [4.852, 1.172, 16.31], [7.325, 5.501, 19.164], [9.59, 5.049, 26.583], [9.706, 3.259, 22.511], [9.592, 8.545, 26.578], [8.298, 6.795, 26.211], [4.292, 3.302, 24.632], [9.544, 6.797, 24.622], [7.15, 5.046, 26.64], [3.042, 3.292, 26.216], [8.298, 10.295, 26.208], [5.709, 1.546, 25.116], [9.547, 10.297, 24.622], [3.044, 10.292, 26.213], [10.282, 8.535, 22.801], [6.7, 5.416, 21.039], [5.845, 3.354, 20.996], [4.141, 6.672, 22.543], [3.044, 6.792, 26.216], [5.71, 8.547, 25.115], [4.058, 0.015, 22.481], [2.827, 3.89, 15.587], [3.086, 4.742, 22.277], [1.058, 8.486, 20.956], [0.549, 3.755, 17.438], [10.359, 9.777, 15.311], [1.558, 1.403, 19.93], [3.545, 2.249, 14.013], [8.27, 2.828, 15.607], [4.652, 5.348, 17.433], [8.49, 9.88, 18.786], [3.913, 5.925, 14.882], [6.113, 6.86, 15.474], [3.991, 6.587, 11.605], [1.936, 10.032, 10.696], [5.732, 9.334, 14.923], [9.914, 5.736, 18.123], [10.387, 10.193, 20.736], [8.412, 7.906, 12.072], [2.328, 7.116, 21.774], [10.384, 0.714, 18.126], [3.67, 8.391, 15.382], [1.701, 8.771, 16.642], [10.386, 6.647, 20.777], [10.377, 1.774, 16.059], [3.284, 10.365, 18.141], [7.652, 4.963, 14.36], [4.341, 8.641, 19.561], [5.665, 3.966, 14.969], [6.452, 2.915, 17.034], [1.569, 8.314, 19.093], [7.968, 5.334, 16.715], [1.658, 1.19, 12.871], [8.302, 1.871, 22.166]]}, "structure_after_r2SCAN": {"cell_angstrom": [10.5, 10.5, 32.0], "elements": "O Si O O Si Si O O O O O Si O Si O Si O O Si O O O O Si Si O Si O Si O Si O O O Si Si O O Si O O O Si O Si O Si Si Si O O O Si Si O O O Si O O O O O O O Si O O O O O O O O O Hf Hf O O O O O O O O Hf O O O O O O O Hf O O O O O O Hf Hf O O O O Hf O Hf Hf O O O Hf Hf O O O O Hf O O O Hf O Hf O O O Hf Hf Hf O Hf O Hf O Hf Hf Hf Hf O O Hf O O Ac Ac O O Ac Ac O O O Ac Ac O Ac O O O Ac O Ac O Ac Ac O Ac O O O O", "tags": "100000110010011000101101101111001010101110010001001100001110001000001010212211122222122112221212211112211111122111121221112122222222221111221111111111111111111111111111111111", "positions_angstrom": [[8.577, 9.548, 9.806], [5.124, 1.172, 6.381], [5.323, 3.706, 8.719], [8.865, 1.651, 6.084], [7.66, 2.62, 6.603], [10.136, 1.412, 7.054], [-0.214, 3.006, 20.659], [4.421, 0.201, 10.463], [8.237, 4.099, 6.351], [4.528, 6.225, 8.725], [8.86, 1.813, 10.228], [8.641, 9.618, 8.211], [7.549, 8.554, 5.36], [5.67, 0.674, 11.423], [6.505, 6.114, 11.983], [0.167, 6.698, 8.745], [8.772, 8.165, 7.509], [3.753, 8.69, 9.186], [3.14, 10.119, 9.619], [9.89, 0.076, 7.933], [7.532, 10.035, 16.082], [5.232, 0.831, 12.927], [0.75, 8.021, 7.949], [-0.049, 5.437, 11.301], [1.039, 0.666, 11.512], [2.434, 0.303, 8.245], [5.363, 7.17, 11.559], [5.5, 8.449, 12.496], [3.079, 5.106, 11.488], [3.234, 4.358, 10.063], [5.025, 7.752, 8.77], [9.002, 6.321, 5.541], [6.111, 1.969, 10.489], [10.246, 2.674, 8.083], [8.668, 0.355, 10.85], [6.013, 2.256, 8.916], [9.992, -0.002, 11.707], [3.163, 4.462, 7.322], [10.178, 2.669, 9.737], [3.609, 4.279, 12.724], [7.252, 0.045, 11.577], [3.552, 1.296, 6.001], [1.809, 5.321, 7.02], [7.874, 8.185, 14.243], [9.44, 5.14, 6.569], [1.423, 5.681, 8.573], [2.34, 0.419, 6.635], [8.639, 9.02, 15.414], [8.935, 7.883, 5.901], [7.305, 10.165, 7.487], [0.91, 1.864, 10.379], [2.879, 2.272, 17.915], [4.047, 4.688, 8.714], [1.264, 8.144, 6.4], [5.156, 1.198, 8.019], [0.493, 4.634, 6.299], [5.997, 7.761, 10.07], [3.194, 0.897, 17.058], [9.132, 8.019, 16.634], [9.471, 5.82, 8.047], [0.996, 1.225, 6.23], [10.416, 8.448, 5.496], [9.422, 5.718, 12.477], [2.024, 6.709, 6.153], [6.22, 2.295, 5.891], [6.49, 9.203, 6.438], [7.465, 2.416, 8.207], [5.609, 8.139, 7.294], [10.27, 6.82, 10.308], [2.268, 9.375, 6.113], [10.096, 4.152, 10.36], [5.518, 10.246, 5.704], [3.544, 4.565, 26.315], [5.885, 7.802, 17.916], [6.028, 9.814, 24.547], [7.503, 2.814, 25.934], [8.529, 6.157, 22.155], [4.238, 8.066, 22.661], [7.679, 4.234, 21.698], [0.778, 2.811, 24.548], [3.546, 8.063, 26.312], [6.026, 2.815, 24.552], [8.751, 2.823, 24.347], [3.546, 1.064, 26.312], [1.504, 4.882, 19.178], [4.914, 4.565, 24.842], [3.504, 9.816, 24.355], [6.817, 1.015, 18.935], [6.903, 6.579, 21.266], [0.779, 6.311, 24.551], [1.104, 1.059, 26.362], [8.798, 1.066, 26.3], [7.21, 9.617, 20.975], [-0.335, 4.562, 24.834], [2.521, 1.311, 21.644], [6.358, 8.065, 26.363], [1.103, 4.559, 26.364], [-0.476, 1.039, 22.749], [2.064, 9.2, 20.953], [4.857, 0.994, 22.734], [5.857, 5.992, 17.138], [-0.332, 8.06, 24.831], [3.5, 6.316, 24.356], [4.849, 4.64, 22.707], [4.326, 6.075, 20.465], [-0.486, 4.636, 22.742], [6.08, 0.853, 20.735], [2.144, 0.745, 15.82], [2.108, 4.187, 17.328], [-0.331, 1.06, 24.831], [6.359, 1.063, 26.362], [4.581, -0.503, 20.504], [1.497, 5.448, 11.75], [8.72, 10.023, 22.168], [3.753, 2.753, 22.217], [1.104, 8.062, 26.362], [1.268, 6.038, 16.5], [6.028, 6.314, 24.552], [0.781, 9.812, 24.546], [0.805, 4.779, 20.966], [4.67, 0.881, 16.366], [6.327, 4.686, 18.75], [8.797, 4.566, 26.308], [9.028, 2.799, 22.214], [8.799, 8.063, 26.303], [7.504, 6.312, 25.935], [3.499, 2.82, 24.357], [8.751, 6.315, 24.346], [6.357, 4.564, 26.365], [2.249, 2.81, 25.941], [7.505, 9.813, 25.932], [4.916, 1.064, 24.84], [8.754, 9.815, 24.346], [2.251, 9.81, 25.938], [9.599, 8.062, 22.538], [5.973, 4.84, 20.663], [5.151, 2.814, 20.758], [3.488, 6.2, 22.253], [2.25, 6.31, 25.941], [4.917, 8.065, 24.84], [3.466, -0.525, 22.146], [2.177, 3.686, 15.382], [2.414, 4.246, 22.001], [0.44, 8.063, 20.716], [0.191, 3.452, 17.358], [9.955, 9.768, 14.85], [0.997, 1.099, 19.52], [3.577, 2.203, 14.097], [8.21, 2.79, 15.167], [3.894, 5.441, 17.233], [8.106, 9.494, 18.51], [3.224, 5.923, 14.802], [5.576, 6.572, 15.204], [3.857, 6.559, 11.471], [1.932, 10.04, 10.709], [5.404, 9.116, 14.879], [9.748, 5.728, 17.761], [9.85, 9.823, 20.509], [8.247, 7.855, 11.98], [1.644, 6.654, 21.608], [10.121, 0.336, 17.697], [3.225, 8.267, 15.363], [1.153, 8.842, 16.447], [9.742, 6.213, 20.507], [10.34, 1.794, 15.554], [2.828, 10.156, 18.062], [7.198, 4.783, 14.158], [3.758, 8.091, 19.107], [5.337, 3.671, 15.181], [6.576, 2.516, 16.912], [0.743, 7.902, 18.809], [7.638, 5.246, 16.519], [1.566, 1.226, 12.88], [7.638, 1.385, 21.938]]}, "run_times": ["melt and quench of 2 cells with the learned potential PET-MAD, 64 runs (174 atoms): 2,699 to 5,147 s each on 4 vCPUs (AMD EPYC, Intel Xeon).", "r²SCAN relaxation, 128 runs (174 atoms): 419 to 4,135 s each on 16 vCPUs (AMD EPYC, Intel Xeon).", "a step, with no result as it stopped with an error, 8 runs: 7 to 9 s each on 16 vCPUs (AMD EPYC, Intel Xeon)."]}